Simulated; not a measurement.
{"film": "amorphous In–Ga–Zn oxide (In:Ga:Zn = 3:2:1)", "defect": "one added H", "method": "Plane-wave PAW DFT in VASP 6.6.1, with the potentials In_d, Ga_d_GW, Zn, O and H, at 450 eV, in a periodic amorphous cell of about 72 metal atoms, made self-consistent at the one k-point (¼, ¼, ¼). Each run begins with a rough one in PBEsol, which in a charged cell gives a BRMIX warning, as it starts from neutral atoms. Every run is a single point at a structure that r²SCAN relaxed in our DFT code, in a cell that a learned potential had quenched. A defect's structure is a minimum from a search about one site. It needn't be the lowest there, nor its charge the stable one. The cell has one defect for about 100 O, and a uniform background cancels any charge. Its O are matched to the perfect film's by the least movement, which also names any vacant site, and a distance from the defect is from the nearest of that site and its H. r²SCAN and LAK are meta-GGAs, and HSE06 is a screened hybrid. A shift is a core electron's binding energy, as XPS sees it, less its element's mean in the perfect cell. An initial-state shift has no hole, and is that of the depth of r²SCAN's 1s level, for the metals too. A shift with the hole comes from the cost in total energy of taking an electron from one atom's O 1s, In 3d, Ga 2p or Zn 2p shell and out of the cell, while the valence electrons relax, without spin, and the atoms and the other core electrons are held. That cost less the 1s level's depth is set against its mean over eight O, or two atoms of that metal, drawn at random from the perfect cell, and the difference is added to the initial-state shift. A defect's cell is aligned with the perfect one on the levels of the half of the atoms that lie furthest from the defect. The atoms described are any hydroxyl's O, the nearest metal to any H on metal and, where electrons are trapped, the nearby metal or pair of metals whose spheres gain most s electrons in r²SCAN. Beside an H, those must also match the metals that hold the electrons in our DFT code. If that leaves no O or no metal, the most changed one is added, which is that within 4 Å whose 1s level the defect moves most, up or down. In, Ga and Zn count as bonded to O within 2.65, 2.35 and 2.5 Å, and to H within 2.45, 2.2 and 2.25, and H to O within 1.3.", "film's_making": "The film is modelled by 8 cubic, periodic and stoichiometric cells of 174 atoms, with no surface and no hydrogen of their own. A learned potential cooled each from a melt, at 10 K/ps from 1,900 to 700 K, at no pressure. r²SCAN relaxed the cells to zero pressure, though a cube keeps a shear stress of about 1 GPa, and aged them: it put a vacancy (neutral, and +2) or a proton at each O, or a hydride beside each metal atom, relaxed, undid that and relaxed again, and kept any form that was over 0.04 eV lower with no O–O or metal–metal bond. A wider search can still find lower ones. A sputtered or ALD film isn't made so, and its structure may differ.", "known_errors": "An initial-state shift can have the wrong sign beside a defect: in our first 450 or so defects, r²SCAN's hole added 0.4 to 1.0 eV at a hydroxyl, and took 0.3 to 1.0 eV from a metal with trapped electrons, 0.2 ± 0.1 from a hydride's metal and 0.1 ± 0.2 from an O beside a vacancy. Beside a charged defect that was alone, with no free carriers, the shifts would be roughly 0.2 eV higher for each positive charge and lower for each negative one, which can be 100% of them, and that isn't added. The few drawn atoms leave the zero of the shifts with a hole unsure by about 0.04 eV, or 8% of a shift of 0.5 eV. In five defects' cells, a cutoff of 600 eV or four k-points moved r²SCAN's shifts by at most 0.01 eV, or 2% of their mean size. Between gases, such shifts were within about 5% of those of PySCF with all electrons, though each metal had only two or three gases. No larger cell was tried, and no second code has repeated a film.", "lab_check": "Against hydroxyls' measured O 1s shifts in eight crystalline hydroxides and oxyhydroxides, r²SCAN's were 14% (0.16 eV) off on average, mostly too small, which passes our bar of 25%. LAK's and HSE06's were 12% off. In amorphous InGaZnO₄, ZnGa₂O₄ and ZnAl₂O₄, seven separations of O 1s from a metal's line, less the same in that metal's own oxide, were 92% (0.23 eV) off in r²SCAN, which misses that bar, though the sources themselves scatter by 0.1 to 0.3 eV. The shifts of metal–metal bonds in GaSe and InSe had the right sign and were 33% too small, but are too few for a test. No shift at a vacancy or a hydride was checked.", "series": "XPS shifts: added H atoms in amorphous In–Ga–Zn oxide (In:Ga:Zn = 3:2:1)", "cell": {"name": "cell 7, site 78", "atoms_with_no_defect": "In36 Ga24 Zn12 O102", "side_Å": 13.07, "film's_density_g/cm³": 6.15}, "charge": "−1", "hydrogen_is": "H on metal", "atoms_within_4_Å_of_the_defect_or_described_below,_by_their_numbers_in_this_cell,_xyz_in_Å": "H 174: 0.00 0.00 0.00; Zn 67: -1.27 1.05 -0.84; In 10: 1.34 -0.81 -1.03; O 140: 0.18 2.34 -0.88; O 129: -0.01 -2.43 -0.71; Ga 59: -1.61 -2.01 -0.01; O 114: 2.01 0.56 1.69; O 87: -2.23 -0.83 -1.34; O 79: 0.27 -0.38 -2.84; O 112: -1.98 -1.44 1.67; Ga 44: 0.79 -0.06 2.89; In 24: 1.91 2.28 0.38; O 105: -0.83 0.85 2.78; O 78: -2.81 1.20 0.42; O 139: 2.82 0.84 -1.00; Ga 58: -2.43 0.32 1.97; O 146: 0.69 -1.89 2.76; O 102: 3.07 -1.98 -0.54; O 159: -2.15 2.26 -2.29; In 25: -1.45 -1.46 -3.29; O 122: 0.53 3.54 1.62", "about_this_form": ["This form came from a search for H on metal, which usually isn't the lowest at this charge: in r²SCAN a hydroxyl beside a metal–metal bond is often lower."], "atoms": [{"line": "O 1s of atom 129", "is": "the most changed O within 4 Å", "neighbours_(and_how_many_O_each_metal_has)": "Ga at 1.80 Å (4 O), In at 2.04 Å (5 O), In at 2.13 Å (4 O)", "from_the_defect_Å": 2.54, "in_the_perfect_film": "Ga at 1.81 Å (4 O), In at 2.10 Å (5 O), In at 2.17 Å (6 O)", "moved_from_there_Å": 0.26, "initial-state_shift_in_r²SCAN_eV": -0.23, "of_which_the_change_from_the_perfect_film_eV": -0.32, "shift_with_the_hole_eV": {"r²SCAN": -0.1, "LAK": -0.12, "HSE06": -0.11}}, {"line": "Zn 2p of atom 67", "is": "the nearest metal to an H on metal", "neighbours": "O at 1.94, 1.99, 2.08 and 2.17 Å; H at 1.85 Å; nearest metal In at 3.08 Å", "from_the_defect_Å": 1.85, "in_the_perfect_film": "O at 1.90, 1.99, 2.00 and 2.05 Å; nearest metal In at 2.99 Å", "moved_from_there_Å": 0.21, "initial-state_shift_in_r²SCAN_eV": 0.05, "of_which_the_change_from_the_perfect_film_eV": -0.12, "shift_with_the_hole_eV": {"r²SCAN": -0.14, "LAK": -0.16, "HSE06": -0.17}}], "other_atoms_within_4_Å": {"columns": "the atom (and its neighbours), its distance from the defect in Å, its initial-state shift in r²SCAN, and the change in that from the perfect film, in eV", "rows": ["In 10 (4 O and 1 H, was 6 O) 1.87 0.06 -0.22", "O 140 (In2Zn2) 2.51 -0.62 -0.31", "Ga 59 (4 O) 2.57 0.08 -0.17", "O 114 (In2Ga) 2.68 -0.35 0.05", "O 87 (In2GaZn) 2.73 0.38 -0.31", "O 79 (In2Ga) 2.88 -0.17 -0.29", "O 112 (Ga2Zn) 2.97 0.06 -0.07", "Ga 44 (4 O) 3.00 -0.38 0.08", "In 24 (6 O) 3.00 -0.49 -0.04", "O 105 (Ga2Zn) 3.03 0.15 0.02", "O 78 (InGaZn) 3.08 -0.31 -0.04", "O 139 (In4) 3.11 -0.07 -0.07", "Ga 58 (4 O) 3.15 -0.10 -0.01", "O 146 (InGaZn) 3.42 -0.11 0.09", "O 102 (In3Ga) 3.69 -0.06 0.06", "O 159 (In2Zn) 3.87 -0.33 -0.14", "In 25 (5 O) 3.88 -0.14 -0.09", "O 122 (InZn3) 3.93 0.15 -0.01"]}, "initial-state_shifts_in_r²SCAN_of_the_cell's_102_O": {"mean_change_from_the_perfect_film_of_the_13_within_4_Å_eV": -0.1, "greatest_eV": {"here": 0.61, "at_the_same_sites_in_the_perfect_film": 0.69}, "number_over_+0.8_eV": {"here": 0, "at_the_same_sites_in_the_perfect_film": 0}}, "rough_addition_to_the_shifts_beside_the_defect_if_it_were_alone,_with_no_background_or_free_carriers,_as_a_point_charge_in_the_film's_calculated_static_permittivity_eV": -0.18, "mean_seconds_for_one_hole_on_16_vCPUs,_with_the_last_two_starting_from_r²SCAN's_orbitals": {"the start in PBEsol": 292, "r²SCAN": 504, "LAK": 598, "HSE06": 3346}, "run_times": ["r²SCAN ground state, with core levels and field gradients, in VASP, 2 runs (174 to 175 atoms): 820 to 1,096 s each on 16 vCPUs (AMD EPYC, Intel Xeon).", "single points with a core hole in r²SCAN, then LAK, then HSE06, in VASP, 2 runs (175 atoms): 4,330 to 5,155 s each on 16 vCPUs (AMD EPYC, Intel Xeon).", "LAK ground state, with core levels and field gradients, in VASP (175 atoms): 699 s on 16 vCPUs (Intel Xeon).", "HSE06 ground state, with core levels and field gradients, in VASP (175 atoms): 3,486 s on 16 vCPUs (AMD EPYC)."]}